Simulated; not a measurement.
{"formula": "Bi2WO6", "space_group": "Aea2", "property": "core-level shift in X-ray photoemission", "of": {"line": "W 4f", "reference": "tungsten, in space group 229"}, "method": {"name": "r²SCAN without spin–orbit coupling, with a core electron taken out of one atom in a supercell of 108 atoms, and the valence electrons relaxed (ΔSCF). Our own script subtracts the reference crystal's result", "program": "VASP 6.6.1, with our DFT code and pydefect 0.10.1 for a charged supercell's images", "known_error": "In our tests on 16 lines of oxides with a gap, 11 shifts were 0.4 to 1.5 eV above the measured ones, by 1.1 on average, and the others, which were Ti's and those of the narrow-gap Bi₂O₂Se, were up to 0.8 below them."}, "notes": ["The hole leaves the supercell charged. The screening part includes a correction of +0.31 eV for its periodic images, with the electrons' permittivity of 5.5 to 5.7 that our DFT code gives in r²SCAN.", "Counted from the valence band's top, as the known error's measurements of such crystals are too, a shift tells as much of that top as of the atom's charge. Counted from the Fermi level, as most spectra are, the line would lie higher by up to that top's real distance from the conduction band. The top is r²SCAN's, whose error differs between kinds of state, so a small shift between two crystals with unlike tops may be the functional's.", "A positive shift is a higher binding energy than the reference's. The initial-state part is from the level's depth in the ground state, and the screening part is positive where the hole is screened less well than in the reference. Satellites, vibrations and surfaces are left out.", "The level's depth is from the crystal's own cell, and the screening part from two runs of the supercell with the same settings, with the hole and without. There the hole's atom is a species of its own, and the others may have softer PAW files.", "The reference was calculated at its measured structure."], "structure": {"cell": {"a": 5.497, "b": 16.555, "c": 5.518}, "sites": [["Bi", "8b", 0.0246, 0.1733, 0], ["W", "4a", 0, 0, 0.4634], ["O", "8b", 0.0776, 0.1071, 0.3889], ["O", "8b", 0.2342, 0.2495, 0.7132], ["O", "8b", 0.2433, 0.4794, 0.1707]], "relaxed_in": "r²SCAN", "starting_structure": "a calculated one from the Materials Project"}, "values": {"binding_energy_from_the_valence_band_top_eV": 33.12, "binding_energy_shift_eV": 1.72, "initial_state_part_eV": 0.37, "screening_part_eV": 1.34, "counted_from": "the valence band's top", "reference_counted_from": "the Fermi level"}, "ground_state": {"method": "r²SCAN", "program": "our DFT code", "energy_above_hull_meV_per_atom": 0, "magnetic_order": "none"}, "notes_on_the_results": {"notes": ["The remaining notes are on the crystal's structure and ground state.", "Without spin–orbit coupling, a wide gap in r²SCAN of an oxide of Bi is typically within about 10% of the measured edge of absorption."]}, "run_times": {"this_property": ["Our DFT code, r²SCAN DFPT permittivity and Born charges with their ground state (18 atoms, 72 k-points, further k-points of its own for the field's response): 20 s on 16 vCPUs (AMD EPYC).", "pydefect, image-charge correction: 2 s on 4 vCPUs (AMD EPYC).", "Its runs, timed or not, include those on its reference."]}}